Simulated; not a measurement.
{"formula": "BiMn2InO6", "space_group": "R3", "property": "effective masses", "method": {"name": "r²SCAN+U without spin–orbit coupling or phonons, as the bare bands' conductivity masses, averaged over each edge's carriers at 300 K", "program": "The DFT code and BoltzTraP2 26.3.1", "known_error": "We have no test on magnets, whose masses depend strongly on the functional and the U."}, "notes": ["A carrier's mass is the harmonic mean over directions.", "The distance to the next band is the least at one k-point, among the states within 0.1 eV of the edge.", "A density-of-states mass is that of one band with both spins which would hold as many carriers.", "The moments are held in their order, which a real crystal may have lost at 300 K. Another order, even of nearly the same energy, can halve or double a heavy mass.", "These masses can depend strongly on the U, and with the same U two codes differed by a quarter in one of our tests. Real carriers in such a crystal may hop as small polarons, which are left out.", "Coordinates of k are in the reciprocal axes of the conventional cell.", "The remaining notes are on the crystal's structure and ground state.", "In our tests on oxides of divalent Mn or Ni, the gap in r²SCAN with a U was mostly too narrow, by up to 1.8 eV.", "r²SCAN+U can choose the wrong magnetic order, or give one to a crystal that really has none."], "caution": "Some of these results are doubtful; see the notes after them.", "values": {"electron_mass_mₑ": 1.3, "electron_masses_by_direction_mₑ": {"in the ab plane": 1.3, "along c": 1.3}, "electron_density_of_states_mass_mₑ": 1.8, "effective_density_of_conduction_states_at_300_K_per_cm3": 6e+19, "conduction_bottom_at": "zone-boundary point k = (0, 0.5, 1)", "distance_to_the_next_conduction_band_of_its_spin_eV": 1.04, "distance_to_the_conduction_bottom_of_the_other_spin_eV": 1.33, "hole_mass_mₑ": 0.79, "hole_masses_by_direction_mₑ": {"in the ab plane": 0.7, "along c": 1.0}, "hole_density_of_states_mass_mₑ": 1.8, "effective_density_of_valence_states_at_300_K_per_cm3": 6.1e+19, "valence_top_at": "zone-boundary point k = (0.5, 0, 0.5)", "distance_to_the_next_valence_band_of_its_spin_eV": 0.17, "distance_to_the_valence_top_of_the_other_spin_eV": 0.94}, "structure": {"cell": {"a": 5.419, "c": 14.036}, "sites": [["Bi", "3a", 0, 0, 0], ["Mn", "3a", 0, 0, 0.2195], ["Mn", "3a", 0, 0, 0.7268], ["In", "3a", 0, 0, 0.512], ["O", "9b", 0.0605, 0.6931, 0.7964], ["O", "9b", 0.0883, 0.3343, 0.2911]], "relaxed_in": "r²SCAN+U (U = 1.7 eV on Mn)", "starting_structure": "a calculated one from the Alexandria database"}, "ground_state": {"method": "r²SCAN+U", "program": "dft", "energy_above_hull_meV_per_atom": 68, "magnetic_order": "ferromagnetic"}, "notes_on_the_results": {"notes": ["The gap of these bands, 0.48 eV, is well under HSE06's, 1.10, but HSE06 can overstate the gaps of such compounds, so either may be the nearer.", "The real crystal may be a metal, without these band edges."]}, "run_times": {"this_property": ["r²SCAN+U single point with band energies, 5 runs (10 atoms, 7×7×7 k-mesh, spin-polarised): from 14 s (bands at 74 k-points) to 38 s (bands at 320 k-points) on 16 vCPUs (AMD EPYC), summing to 2.3 min.", "BoltzTraP2, band interpolation and Boltzmann transport (10 atoms, 4 bands, 590 irreducible k-points): 7 s on 4 vCPUs (AMD EPYC).", "Together these used 37 vCPU-minutes."]}}